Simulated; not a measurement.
{"formula": "ZnAlON", "space_group": "Pmc2_1", "property": "point defect", "of": {"defect": "N vacancy"}, "method": {"name": "r²SCAN supercell at one k-point, searched from several starting structures in PBEsol, corrected for its size, and set against HSE06's band edges", "program": "VASP 6.6.1, with our DFT code for the band edges and the permittivity, and pydefect 0.10.1 for the correction", "known_error": "Seven anion vacancies' levels were 0.6 eV from measured ones on average; formation energies were 0.5 eV off for Schottky and Frenkel pairs, nearly all in halides, and a like calculation of neutral oxygen vacancies was 0.8 eV off."}, "notes": ["Charges from +3 to −1 were calculated, in a supercell of 64 atoms whose images lie 9.8 Å apart. There, at one mean-value k-point, away from Γ, VASP relaxed 13 defect structures with PBEsol, and then, with r²SCAN, the best at each charge that the defect held. A relaxation stops, often at its first step in the second functional, once it is predicted to gain under 4 meV more in the first or 8 meV in the second, and that gain is counted. One that runs out of steps may have up to 50 meV left. The size correction (after Kumagai and Oba) uses a static permittivity of 8.4 to 10.0 by axis.", "The remaining notes are on the crystal's structure and ground state.", "The gap of an oxide of Zn, Cd, In or tetravalent Sn in r²SCAN is often half the real one."], "caution": "Some of these results are doubtful; see the notes after them.", "values": {"host_band_gap_eV": 3.44, "stable_charges": [3, 1, 0], "further_charges_may_be_stable": true, "transition_levels": [{"charges": "+3/+1", "above_valence_band_eV": 0.6, "below_conduction_band_eV": 2.84}, {"charges": "+1/0", "above_valence_band_eV": 3.34, "below_conduction_band_eV": 0.1}], "formation_energy_with_fermi_level_at_valence_band_top_eV": {"+3": 0.05, "+2": 0.73, "+1": 1.25, "0": 4.59, "-1": 8.19}, "formation_energy_with_fermi_level_in_mid_gap_eV": 2.97, "growth_for_these_energies": {"chemical_potentials_from_elements_at_0_K_eV": {"N": -0.16}, "in_equilibrium_with": ["elemental Zn", "solid AlN from the Materials Project", "solid ZnAl₂O₄ from the Materials Project"]}, "unpaired_electrons": {"+3": 0, "+1": 0, "0": 1}, "capture_of_a_carrier": {"charge_before": 3, "captures": "electron", "zero_phonon_line_eV": 2.75, "relaxation_energy_eV": 1.13, "mean_phonon_energy_meV": 38, "huang_rhys_factor": 29.6, "classical_barrier_to_nonradiative_capture_eV": 0.58, "emission_peak_if_radiative_eV": 1.62, "emission_width_at_300_K_eV": 0.62}}, "structure": {"cell": {"a": 3.146, "b": 5.514, "c": 5.084}, "sites": [["Zn", "2a", 0, 0.1504, 0], ["Al", "2b", 0.5, 0.3352, 0.4872], ["O", "2b", 0.5, 0.3609, 0.8456], ["N", "2a", 0, 0.1899, 0.3849]], "relaxed_in": "r²SCAN", "starting_structure": "a calculated one from the Open Quantum Materials Database"}, "ground_state": {"method": "r²SCAN", "program": "our DFT code", "energy_above_hull_meV_per_atom": 0, "magnetic_order": "none"}, "notes_on_the_results": {"notes": ["Aligned by the mean electrostatic potential, HSE06's valence-band top lies 0.74 eV below r²SCAN's, and its conduction-band bottom 0.20 eV above r²SCAN's, whose gap is 2.50 eV with the supercell's settings. Unless it is said below, a deep level stays put while those edges move, so its depth changes by that edge's shift.", "The level (+3/+1) takes more than one electron at once, but there the charge +2 lies 0.09 eV higher, so near that a negative U isn't shown. No negative state was found to be stable in the gap (though the crossing (0/−1) lies only 0.16 eV inside the conduction band).", "At a charge of +3, its 2 nearest Al (at first 1.84 Å away) move about 0.5 Å outwards, and its 2 nearest Zn (at first 1.97 Å away) move about 0.45 Å outwards. At a charge of +1, its 2 nearest Al (at first 1.84 Å away) move about 0.05 Å outwards, and its 2 nearest Zn (at first 1.97 Å away) move about 0.15 Å inwards. At a charge of 0, with one unpaired electron and 51% of the atoms' spin on two Zn, one Al and one N, its 2 nearest Al (at first 1.84 Å away) move by under 0.05 Å on average, and its 2 nearest Zn (at first 1.97 Å away) move about 0.2 Å inwards.", "By these energies the crystal can't form from N₂ and O₂ at 1000 K and 1 bar (−1.03 eV for N and −1.10 eV for O), so the growth that needs the least of those gases is taken, whether or not it is the best.", "At a charge of +3 the defect can capture an electron from the conduction-band bottom, which frees 2.75 eV. The atoms then move, by 3.9 amu^½ Å in mass-weighted distance, and give 1.13 eV to phonons, so the emission peaks at 1.62 eV. Of that relaxation, 0.13 eV is the correction for the cell's size, mostly for the ions' polarisation beyond it. The motion and its forces are only those within the cell. By the forces that set off that motion, the phonons' mean energy is 38 meV, and so the Huang–Rhys factor is 30. That makes the band 0.49 eV wide at half its height in the cold, and 0.62 eV at 300 K. The two states' parabolas cross 0.58 eV up, which is the classical barrier to capture without light. Any error in HSE06's gap passes into these energies. This capture is at the level (+3/+2), 0.69 eV above the valence-band top and 2.75 eV below the conduction-band bottom. That isn't among the levels above, since the state at a charge of +2 misses being stable by 0.09 eV where it comes nearest. In that state, with one unpaired electron, its 2 nearest Al (at first 1.84 Å away) move about 0.2 Å outwards, and its 2 nearest Zn (at first 1.97 Å away) move about 0.2 Å outwards. Stiff modes rule the phonons' mean energy, so the Huang–Rhys factor is a lower bound. In our tests in GaN, this method's emission peaks were 0.15 to 0.9 eV too low.", "With the Fermi level at the valence-band top, O on N's site and a distant vacancy of O together cost 1.8 eV less, so there this vacancy may turn into such a pair.", "The size correction reaches 1.6 eV, so the energy at a charge of +3 is less sure. The level (+3/+1) lies inside r²SCAN's own valence band, and would leave the gap if it moved with that edge to HSE06's. HSE06 often makes so wide a gap too narrow, by a few tenths of an eV or, in the widest, by over 2 eV, so levels may lie further from one edge or both than is given, and one just inside the true gap may be missed. The edges' error also passes into the formation energies of charged states, and of those with a shallow or localised carrier."]}, "run_times": {"this_property": ["Our DFT code, r²SCAN single point (8 atoms, 108 k-points): 6 s on 4 vCPUs (AMD EPYC).", "Our DFT code, HSE06 single point with band energies (8 atoms, 108 k-points, bands at 4 k-points): 34 s on 16 vCPUs (AMD EPYC).", "Our DFT code, r²SCAN single point with band energies (8 atoms, 250 k-points, bands at 4 k-points): 9 s on 4 vCPUs (AMD EPYC).", "Our DFT code, r²SCAN DFPT Γ-point phonons, permittivity and Born charges with their ground state (8 atoms, 168 k-points, further k-points of its own for the field's response): 18 s on 16 vCPUs (AMD EPYC).", "pydefect, finite-size charge corrections, 16 runs: 2 to 3 s each on 4 vCPUs (AMD EPYC), summing to 40 s.", "Its runs, timed or not, include those on the perfect crystal, and any on an element, but not those behind its hull of competing phases."]}}